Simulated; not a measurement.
{"formula": "LaMg3As3", "space_group": "R-3", "property": "orbital make-up of the electronic states", "method": {"name": "r²SCAN+rVV10, with Löwdin's projections of the states", "program": "our DFT code", "known_error": "In our tests on 61 crystals, our DFT code and VASP agreed within 0.05 eV on a centre and 1 point on a share nine times in ten, but another choice of orbitals often changes a share by 10 to 60% of itself, and typically moves a centre by 0.1 eV, or by 0.3 for an early metal's d and 0.7 for a metal's p."}, "notes": ["Our DFT code projects the states on free atoms' orbitals, made orthogonal by Löwdin's method, and our own script averages over energy, so counts and shares are approximate.", "A shell's centre is the mean energy of the middle 80% of its filled states, over all its element's atoms, and its marks are the means around their 10% and 90% points. Its count includes its share of the bonds, so a formally empty shell has one too.", "Energies are from the valence-band top, and states are counted down to −12 eV, or −17 for La 5d, As 4s and As 4p. A shell may have gaps between its marks, so its centre is a mean and needn't be a level. Weight in a distant band can pull a mark far out, and the centre too.", "The shares of the highest filled and the lowest empty state are means over any states that are degenerate with them. Those within 0.3 eV can differ, since a flatter band nearby can outweigh that state.", "The rest of the states lies in shells that aren't named, such as most elements' outer s, or in no orbital, as between the atoms. Most metals' empty p shells aren't projected on, so their neighbours' counts and shares take in part of that weight.", "The d shell of La is wide enough to take in part of the neighbours' states, so its weight in the filled states can be too high.", "The f shell of La is empty in the free atom, so its count is mixed in from other states, and its weight in the filled states depends much on the projection.", "r²SCAN puts the empty f levels of La too low, so their share of the lowest empty states can be too high.", "The remaining notes are on the crystal's structure and ground state.", "The gap in r²SCAN+rVV10 is typically 20 to 30% too narrow, by our tests."], "structure": {"cell": {"a": 7.605, "c": 21.424}, "sites": [["La", "6c", 0, 0, 0.1666], ["Mg", "18f", 0.0068, 0.317, 0.6212], ["As", "18f", 0.004, 0.3512, 0.4146]], "relaxed_in": "r²SCAN+rVV10", "starting_structure": "a calculated one from the Alexandria database"}, "values": {"filled_shells": {"La 5d": {"electrons_per_atom": 1.9, "centre_eV": null, "lower_mark_eV": null, "upper_mark_eV": -0.9}, "La 4f": {"electrons_per_atom": 0.2, "centre_eV": -1.1, "lower_mark_eV": -3.9, "upper_mark_eV": -0.4}, "As 4s": {"electrons_per_atom": 1.7, "centre_eV": -9.91, "lower_mark_eV": -10.4, "upper_mark_eV": -8.5}, "As 4p": {"electrons_per_atom": 4.6, "centre_eV": -1.8, "lower_mark_eV": -3.4, "upper_mark_eV": -0.6}}, "shares_within_0.3_eV_of_the_valence_band_top_percent": {"As 4p": 87, "La 4f": 6, "La 5d": 3, "the rest": 3}, "shares_within_0.3_eV_of_the_conduction_band_bottom_percent": {"La 5d": 61, "As 4p": 10, "La 4f": 4, "As 4s": 1, "the rest": 25}, "shares_of_the_highest_filled_state_percent": {"As 4p": 89, "La 4f": 9, "the rest": 2}, "shares_of_the_lowest_empty_state_percent": {"La 5d": 57, "As 4p": 11, "La 4f": 2, "As 4s": 2, "the rest": 29}}, "ground_state": {"method": "r²SCAN+rVV10", "program": "our DFT code", "energy_above_hull_meV_per_atom": 31, "magnetic_order": "none"}, "notes_on_the_results": {"notes": ["Part of La 5d lies far down, among the s bands, which pull its lower mark down to −9.1 eV, and can pull its centre too, which comes out at −2.70 eV, so neither is given as a value."]}, "run_times": {"this_property": ["Our DFT code, r²SCAN+rVV10 single point with density of states (14 atoms, 4×4×4 k-mesh, 9×9×9 k-mesh for the density of states): 32 s on 16 vCPUs (AMD EPYC)."]}}